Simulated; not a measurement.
{"material": "amorphous SiO₂/largely crystalline HfO₂ with an oxide layer of 50% Dy and 50% Nd", "family": "dipole layers between amorphous silica and largely crystalline hafnia", "design": {"dopant": "Dy", "codopant": "Nd", "share": 50}, "added_cations_1e14_per_cm2": {"Dy": 3.63, "Nd": 3.63}, "method": "Learned potentials made this structure. NEP89 quenched the two films, and PET-MAD relaxed them, and then, with every mass set to 25 u, melted the middle of the stack at 5000 K, held it at 3200 K for 4.5 ps, cooled it to 1400 K in 9 ps and then to 100 K, and relaxed it. r²SCAN in our DFT code at 500 eV (PAW, Γ point, dipole correction) then relaxed it for up to 12 steps, towards 0.12 eV/Å. Atoms tagged 0 stayed where the potentials put them, and those tagged 2 moved as one body. The undoped stacks' and crystalline oxides' values were calculated beforehand in our DFT code, with the same PAW files. A threshold shift is the vacuum step of a blank, which is the same stack with a layer of HfO₂, less this stack's. The learned potential is poor for open 4f shells, so it melted Y in place of Dy, and only the DFT relaxation tells the two apart. There Dy is trivalent, with its 4f electrons held in the core, so their levels are left out of the gap. The learned potential is poor for open 4f shells, so it melted La in place of Nd, and only the DFT relaxation tells the two apart. There Nd is trivalent, with its 4f electrons held in the core, so their levels are left out of the gap.", "check_against_measurements": "This method missed its check: for six elements, differences between mean shifts were 0.32 V off, where 0.25 was allowed and predicting no change gives 0.44. That supports a large change's direction, and not its size. The other quantities are unchecked. Measured with Dy alone, in other stacks: about −0.25 V from a 1 nm cap, of which an unknown share reached the interface (Van Elshocht et al., Journal of Vacuum Science and Technology B 27, 209, 2009). No measured shift was compared for Nd.", "limits": "There is no silicon channel, gate metal or fixed charge, and the layer was put at the interface by hand. The potentials have no explicit long-range electrostatics. PET-MAD's energies favour large dipoles more than r²SCAN's do, so it probably exaggerates differences between layers. The slab's free faces can set its gap. The melt's height is fixed by an assumed volume for each oxide, which the added thickness mostly repeats.", "note": "This is one small glass. Its step scatters from glass to glass by 0.6 to 1.2 V, depending on the layer, so only the mean of many is a prediction. A state's shares are as our DFT code divides it among the atoms, and another division would give other shares.", "caution": "Some of these results are doubtful; see the notes after them.", "zero_of_the_shifts": "The blank only adds HfO₂ to HfO₂, which should shift nothing, yet its vacuum step lies 0.26 ± 0.05 V from that of the stack with no layer, for an unknown cause. So the zero of these shifts is unsure by about that much, and those from the blank were mostly more negative than the measured ones.", "threshold_shift_of_all_cells_V": {"mean": -0.592, "standard_error": 0.069, "cells": 128, "mean_from_the_stack_with_no_layer": -0.327}, "r2SCAN": {"vacuum_step_hafnia_less_silica_eV": -1.548, "slab_gap_eV": 4.516, "highest_filled_state_shares": {"Si": 0.0, "O": 0.95, "Hf": 0.04, "Nd": 0.0, "Dy": 0.0}, "lowest_empty_state_shares": {"Si": 0.0, "O": 0.39, "Hf": 0.61, "Nd": 0.0, "Dy": 0.0}, "threshold_shift_V": -0.369, "largest_force_left_eV_per_angstrom": 0.072, "dopants": {"Dy": {"effective_coordination_number": 5.92, "oxygen_bond_angstrom": 2.294, "share_of_its_oxygens_on_Si": 0.4, "share_of_its_oxygens_on_Hf": 0.7}, "Nd": {"effective_coordination_number": 5.13, "oxygen_bond_angstrom": 2.375, "share_of_its_oxygens_on_Si": 0.6, "share_of_its_oxygens_on_Hf": 0.6}}, "Si_O_Si_bridges": 39, "oxygens_on_one_Si": 18, "O_O_bonds": 0}, "structure_from_the_learned_potentials": {"cell_angstrom": [10.5, 10.5, 29.0], "elements": "Si Si O O Si O Si O O O O O Si O O O Si O O O O Si O O Si O O O O O Si O O O O O O Si O O Si O O O Si O O O O O O Si O Si O O O Si O Si Si O Si Si Si Si Si O Si O Si O O O O Hf O Hf O O Hf O O Hf Hf Hf O Hf Hf O Hf O O O O O O O O Hf Hf O O O Hf Hf O Hf O O O O O Hf O O Hf Hf O O O Hf O O O O O Hf O O O Hf Hf O O O O Hf Hf Hf O O O O Nd O O O O O O Nd O Dy O Dy Dy Nd Nd O O O O Dy", "tags": "11101100101010010100111100111001100011101110011100100000011110100000011022212222111112112111122221212221221222112112221111211121112221221121212111111111111111111111", "positions_angstrom": [[2.309, 7.948, 15.052], [0.496, 3.851, 14.772], [9.465, 8.021, 12.57], [8.092, 8.083, 7.607], [0.283, 3.026, 8.932], [8.292, 0.426, 14.392], [3.524, 4.917, 7.633], [3.116, 3.634, 6.688], [9.407, 7.71, 9.881], [4.098, 6.416, 5.141], [3.705, 5.518, 11.602], [0.769, 2.7, 5.712], [3.4, 2.052, 11.581], [2.774, 8.664, 6.111], [2.64, 6.227, 7.274], [7.589, 1.488, 9.579], [5.498, 5.743, 5.773], [0.589, 4.376, 9.752], [1.29, 6.825, 5.185], [4.812, 10.078, 5.705], [3.831, 1.274, 12.947], [4.453, 4.576, 10.51], [2.008, 4.519, 14.657], [3.055, 1.026, 10.388], [6.309, 0.128, 5.899], [5.06, 5.32, 7.28], [5.075, 8.598, 12.756], [4.588, 3.088, 11.155], [3.497, 4.567, 9.202], [6.863, 2.955, 7.342], [2.055, 2.389, 6.668], [5.059, 1.731, 8.936], [3.932, 7.905, 15.429], [10.346, 6.828, 7.526], [1.585, 2.335, 8.226], [8.13, 5.674, 8.62], [6.325, 0.242, 12.671], [8.647, 2.211, 10.548], [8.655, 7.301, 15.788], [6.619, 6.899, 5.717], [7.553, 1.192, 13.19], [10.141, 1.983, 10.017], [5.947, 5.053, 10.111], [3.594, 10.123, 8.14], [2.75, 7.057, 5.88], [7.928, 6.209, 11.293], [8.234, 3.774, 10.554], [5.119, 9.947, 10.368], [6.418, 1.572, 5.14], [9.166, 7.465, 5.285], [6.875, 2.567, 13.714], [3.431, 10.082, 6.534], [10.021, 4.987, 5.775], [7.791, 7.989, 6.0], [2.642, 0.963, 6.17], [6.151, 4.342, 5.166], [6.517, 0.387, 7.484], [5.936, 9.465, 11.684], [1.089, 7.572, 16.095], [8.556, 7.725, 11.295], [4.214, 0.418, 9.411], [9.66, 3.036, 7.695], [7.56, 5.163, 10.097], [9.029, 7.041, 8.446], [10.364, 6.546, 5.915], [6.956, 3.012, 5.709], [6.589, 1.735, 8.37], [8.534, 3.008, 5.313], [9.867, 3.431, 6.12], [2.243, 3.016, 12.22], [6.34, 3.714, 14.732], [7.341, 9.453, 5.447], [5.898, 7.375, 23.854], [8.29, 9.124, 21.847], [3.09, 0.374, 23.802], [3.047, 2.795, 14.229], [5.568, 2.125, 22.043], [9.707, 0.371, 22.332], [5.897, 0.375, 23.854], [3.04, 9.126, 21.845], [8.323, 5.471, 16.221], [4.745, 3.948, 14.465], [6.96, 5.557, 17.68], [2.767, 2.132, 19.737], [0.269, 3.904, 18.384], [7.041, 9.124, 23.432], [1.525, 0.422, 20.045], [8.08, 2.341, 19.804], [4.456, 7.375, 22.327], [1.644, 3.844, 19.872], [2.76, 9.21, 19.703], [1.271, 2.035, 18.055], [4.153, 5.559, 18.13], [5.568, 5.624, 22.042], [3.04, 2.126, 21.845], [0.648, 0.371, 23.858], [3.04, 5.628, 21.845], [6.698, 1.744, 18.494], [8.338, 3.876, 23.806], [8.131, 5.672, 19.677], [1.793, 5.622, 23.432], [5.897, 3.876, 23.856], [0.318, 9.123, 22.044], [3.901, 9.335, 18.018], [7.042, 5.624, 23.432], [1.793, 2.122, 23.432], [6.799, 3.218, 16.215], [7.042, 2.124, 23.433], [0.648, 3.873, 23.86], [3.088, 3.874, 23.8], [6.991, 5.199, 14.614], [4.105, 7.438, 20.121], [8.289, 2.126, 21.848], [2.866, 5.627, 19.654], [1.369, 9.442, 18.03], [3.089, 7.375, 23.803], [9.705, 7.372, 22.332], [4.456, 3.876, 22.328], [4.185, 0.387, 20.154], [9.511, 3.913, 20.103], [6.958, 4.0, 19.879], [0.425, 7.423, 18.1], [0.317, 5.622, 22.046], [9.991, 0.273, 16.528], [1.649, 7.46, 19.671], [9.467, 7.258, 20.225], [0.317, 2.123, 22.047], [5.172, 0.39, 18.165], [4.142, 3.847, 20.19], [1.431, 5.549, 18.084], [0.649, 7.372, 23.857], [1.794, 9.121, 23.431], [9.705, 3.872, 22.333], [6.92, 7.225, 19.776], [8.338, 7.375, 23.807], [8.339, 0.373, 23.805], [6.59, 9.584, 18.778], [8.107, 8.866, 19.809], [4.457, 0.376, 22.329], [10.462, 0.329, 18.624], [5.568, 9.125, 22.042], [9.079, 0.379, 20.151], [8.289, 5.626, 21.847], [4.005, 2.086, 18.131], [9.752, 8.908, 14.693], [2.067, 9.558, 14.76], [9.254, 2.212, 18.179], [10.221, 4.288, 13.438], [2.24, 7.091, 13.667], [10.064, 4.162, 16.103], [9.425, 8.946, 18.319], [5.381, 7.479, 17.986], [5.928, 0.113, 16.238], [5.457, 3.812, 18.285], [3.562, 1.384, 15.502], [7.908, 1.248, 16.48], [4.533, 10.171, 14.507], [4.498, 6.41, 13.574], [1.116, 5.134, 11.861], [9.454, 5.713, 18.074], [8.563, 1.523, 11.995], [7.293, 8.752, 11.193], [1.055, 2.28, 14.859], [1.68, 0.658, 16.254]]}, "structure_after_r2SCAN": {"cell_angstrom": [10.5, 10.5, 29.0], "elements": "Si Si O O Si O Si O O O O O Si O O O Si O O O O Si O O Si O O O O O Si O O O O O O Si O O Si O O O Si O O O O O O Si O Si O O O Si O Si Si O Si Si Si Si Si O Si O Si O O O O Hf O Hf O O Hf O O Hf Hf Hf O Hf Hf O Hf O O O O O O O O Hf Hf O O O Hf Hf O Hf O O O O O Hf O O Hf Hf O O O Hf O O O O O Hf O O O Hf Hf O O O O Hf Hf Hf O O O O Nd O O O O O O Nd O Dy O Dy Dy Nd Nd O O O O Dy", "tags": "11101100101010010100111100111001100011101110011100100000011110100000011022212222111112112111122221212221221222112112221111211121112221221121212111111111111111111111", "positions_angstrom": [[2.093, 7.843, 14.825], [0.277, 3.826, 14.624], [9.417, 8.038, 12.514], [8.092, 8.083, 7.607], [0.29, 3.056, 8.926], [8.053, 0.253, 14.208], [3.524, 4.917, 7.633], [3.116, 3.634, 6.688], [9.418, 7.704, 9.871], [4.098, 6.416, 5.141], [3.703, 5.524, 11.562], [0.769, 2.7, 5.712], [3.356, 2.087, 11.538], [2.774, 8.664, 6.111], [2.64, 6.227, 7.274], [7.625, 1.486, 9.542], [5.498, 5.743, 5.773], [0.587, 4.43, 9.695], [1.29, 6.825, 5.185], [4.812, 10.078, 5.705], [3.695, 1.268, 12.896], [4.448, 4.567, 10.485], [1.805, 4.443, 14.738], [3.031, 1.052, 10.35], [6.309, 0.128, 5.899], [5.06, 5.32, 7.28], [5.062, 8.522, 12.675], [4.583, 3.09, 11.157], [3.483, 4.536, 9.19], [6.863, 2.955, 7.342], [2.055, 2.389, 6.668], [5.074, 1.721, 8.965], [3.714, 7.834, 15.267], [10.346, 6.828, 7.526], [1.585, 2.335, 8.226], [8.13, 5.674, 8.62], [6.15, 0.278, 12.432], [8.65, 2.236, 10.526], [8.428, 7.252, 15.586], [6.619, 6.899, 5.717], [7.395, 1.122, 13.036], [10.157, 2.03, 10.035], [5.927, 5.041, 10.058], [3.594, 10.123, 8.14], [2.75, 7.057, 5.88], [7.864, 6.233, 11.259], [8.197, 3.782, 10.546], [5.019, 9.825, 10.276], [6.418, 1.572, 5.14], [9.166, 7.465, 5.285], [6.736, 2.463, 13.695], [3.431, 10.082, 6.534], [10.021, 4.987, 5.775], [7.791, 7.989, 6.0], [2.642, 0.963, 6.17], [6.151, 4.342, 5.166], [6.517, 0.387, 7.484], [5.874, 9.401, 11.572], [0.836, 7.508, 15.844], [8.521, 7.728, 11.246], [4.192, 0.419, 9.399], [9.66, 3.036, 7.695], [7.536, 5.168, 10.076], [9.029, 7.041, 8.446], [10.364, 6.546, 5.915], [6.956, 3.012, 5.709], [6.589, 1.735, 8.37], [8.534, 3.008, 5.313], [9.867, 3.431, 6.12], [2.199, 3.073, 12.147], [6.13, 3.717, 14.533], [7.341, 9.453, 5.447], [5.429, 7.377, 23.564], [7.822, 9.126, 21.557], [2.622, 0.376, 23.511], [2.814, 2.757, 14.183], [5.1, 2.126, 21.753], [9.238, 0.372, 22.042], [5.429, 0.377, 23.564], [2.572, 9.127, 21.554], [7.982, 5.455, 16.012], [4.53, 3.907, 14.359], [6.528, 5.704, 17.385], [2.376, 2.13, 19.442], [-0.14, 3.865, 18.126], [6.573, 9.126, 23.141], [1.102, 0.404, 19.774], [7.664, 2.345, 19.514], [3.987, 7.376, 22.037], [1.224, 3.826, 19.607], [2.352, 9.221, 19.4], [0.913, 2.005, 17.796], [3.715, 5.572, 17.862], [5.1, 5.626, 21.752], [2.571, 2.127, 21.555], [0.18, 0.373, 23.567], [2.571, 5.629, 21.555], [6.314, 1.748, 18.186], [7.87, 3.877, 23.516], [7.686, 5.692, 19.402], [1.325, 5.623, 23.142], [5.429, 3.877, 23.566], [-0.15, 9.125, 21.754], [3.484, 9.388, 17.678], [6.574, 5.625, 23.142], [1.324, 2.124, 23.142], [6.64, 3.381, 16.047], [6.574, 2.125, 23.142], [0.179, 3.874, 23.57], [2.62, 3.876, 23.51], [6.717, 5.212, 14.274], [3.67, 7.467, 19.833], [7.821, 2.127, 21.558], [2.422, 5.616, 19.366], [0.965, 9.412, 17.753], [2.621, 7.376, 23.513], [9.237, 7.374, 22.042], [3.988, 3.877, 22.038], [3.76, 0.389, 19.85], [9.076, 3.904, 19.836], [6.536, 4.011, 19.562], [0.024, 7.398, 17.813], [-0.151, 5.624, 21.755], [9.673, 0.282, 16.275], [1.23, 7.461, 19.379], [9.027, 7.26, 19.931], [-0.151, 2.124, 21.757], [4.787, 0.422, 17.812], [3.721, 3.854, 19.9], [1.0, 5.532, 17.83], [0.181, 7.374, 23.567], [1.326, 9.123, 23.141], [9.237, 3.874, 22.043], [6.482, 7.246, 19.554], [7.87, 7.376, 23.517], [7.87, 0.375, 23.515], [6.148, 9.58, 18.491], [7.677, 8.883, 19.515], [3.989, 0.378, 22.039], [10.062, 0.315, 18.36], [5.099, 9.127, 21.751], [8.64, 0.379, 19.867], [7.821, 5.628, 21.557], [3.64, 2.13, 17.864], [9.536, 8.895, 14.581], [1.829, 9.454, 14.524], [8.884, 2.187, 17.922], [10.163, 4.354, 13.245], [2.136, 6.941, 13.47], [9.73, 4.092, 15.88], [9.02, 8.943, 18.04], [4.933, 7.501, 17.832], [5.666, 0.147, 15.949], [5.051, 3.859, 17.991], [3.29, 1.277, 15.395], [7.608, 1.297, 16.181], [4.277, 10.111, 14.316], [4.47, 6.4, 13.502], [1.166, 5.188, 11.791], [9.042, 5.644, 17.829], [8.502, 1.541, 11.968], [7.273, 8.768, 11.104], [0.794, 2.226, 14.651], [1.382, 0.561, 16.053]]}, "notes_on_the_results": {"known_limit": "Where our DFT code holds a lanthanide's 4f shell in the core, it uses pslibrary's PAW files with an added f projector. That projector was set by agreement with VASP, so a repeat in VASP isn't wholly independent. "}, "run_times": ["melt and quench of 2 cells with the learned potential PET-MAD, 64 runs (164 atoms): 3,372 to 6,911 s each on 4 vCPUs (AMD EPYC).", "r²SCAN relaxation in our DFT code, 128 runs (164 atoms): 130 to 1,704 s each on 16 vCPUs (AMD EPYC, Intel Xeon).", "HSE06 single point in our DFT code, 4 runs (164 atoms): 450 to 790 s each on 16 vCPUs (AMD EPYC)."]}